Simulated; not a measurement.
{"formula": "Li5InO4", "space_group": "P2/m", "property": "relaxed structure and formation energy", "method": {"name": "r²SCAN", "program": "dft", "known_error": "On oxides and halides in our tests, it missed measured formation enthalpies by 0.07 eV per atom and volumes by 1% on average. Its competing phases and elements may have used any of our builds. Put on one zero, their energies agreed within 0.13 meV per atom in nine of ten, but about one magnetic run in fifty ended in another state."}, "notes": ["A learned potential took the relaxation's first steps, and DFT finished it. No distortion of lower symmetry was looked for, except any that an order of spins or orbitals brings, so the crystal may be unstable against one.", "The hull is built from a list of measured and predicted phases of these elements, in the same method. Most of those were relaxed by a learned potential and then loosely by DFT, which in a few left the potential's cell as it was.", "A label such as Li1 counts that element's sites, in the structure's order.", "The formation energy is relative to bcc Li, tetragonal In and O₂ molecules.", "The gap in r²SCAN is typically 20 to 30% too narrow, by our tests."], "values": {"formation_energy_eV_per_atom": -1.965, "energy_above_hull_meV_per_atom": 4, "cohesive_energy_eV_per_atom": 4.13, "band_gap_eV": 4.02, "gap_is_direct": false, "least_direct_gap_eV": 4.19, "density_g_per_cm3": 3.89, "volume_Å3_per_atom": 9.11, "magnetic_order": "none", "dimensions_of_bonding": 3, "is_polar": false, "nearest_neighbours_Å": {"Li–O": 1.85, "In–O": 2.15}, "neighbours": {"Li1": "6 O (2 at 2.14 and 4 at 2.35 Å) [LiO₆ octahedron, angles 87 to 93°]", "Li2": "4 O (2 at 1.90, 1 at 1.99 and 1 at 2.01 Å) [LiO₄ tetrahedron, angles 104 to 117°]", "Li3": "4 O (1 at 1.85, 2 at 2.00 and 1 at 2.03 Å) [LiO₄ tetrahedron, uneven bonds, angles 106 to 114°]", "In": "6 O (2 at 2.15 and 4 at 2.24 Å) [InO₆ octahedron]", "O1": "5 Li at 1.99 to 2.14 Å and 2 In at 2.24 Å", "O2": "6 Li (4 at 1.85 to 2.03 and 2 at 2.35 Å) and 1 In at 2.15 Å"}, "shortest_distances_of_other_pairs_Å": {"Li–Li": 2.28, "Li–In": 2.68, "In–In": 3.23}, "lowest_mixture_of_other_formulas": [{"formula": "Li2O", "space_group": "Fm-3m", "share_of_atoms": 0.6, "formation_energy_eV_per_atom": -1.982, "structure_is_from": "the Materials Project"}, {"formula": "LiInO2", "space_group": "I4_1/amd", "share_of_atoms": 0.4, "formation_energy_eV_per_atom": -1.95, "structure_is_from": "the Materials Project"}], "energy_above_that_mixture_meV_per_atom": 4}, "structure": {"cell": {"a": 5.213, "b": 3.231, "c": 5.413, "beta": 92.04}, "sites": [["Li", "1a", 0, 0, 0], ["Li", "2m", 0.3833, 0, 0.6803], ["Li", "2n", 0.3507, 0.5, 0.1493], ["In", "1f", 0, 0.5, 0.5], ["O", "2m", 0.2362, 0, 0.3316], ["O", "2n", 0.26, 0.5, 0.8165]], "relaxed_in": "r²SCAN", "before_relaxation": {"source": "a guess, made by putting other elements into another crystal's structure, and relaxing or resizing it with learned potentials", "space_group": "P2/m", "cell": {"a": 5.205, "b": 3.231, "c": 5.41, "beta": 92.14}, "sites": [["Li", "1a", 0, 0, 0], ["Li", "2m", 0.3829, 0, 0.6796], ["Li", "2n", 0.3505, 0.5, 0.1491], ["In", "1f", 0, 0.5, 0.5], ["O", "2m", 0.2354, 0, 0.3313], ["O", "2n", 0.2603, 0.5, 0.8162]]}}, "notes_on_the_results": {"notes": ["Through its 6 O, Li1 shares edges with 8 Li and 4 In, and corners with 12 Li (Li–O–Li 121 to 167°). Through its 4 O, Li2 shares edges with 4 Li and 2 In, and corners with 10 Li (Li–O–Li 107 to 167°) and 2 In. Through its 4 O, Li3 shares edges with 5 Li and 1 In, and corners with 8 Li (Li–O–Li 107 to 123°) and 4 In. Through its 6 O, In shares edges with 10 Li and 2 In, and corners with 12 Li.", "Another structure of this formula, one from the Materials Project in space group Pbca, lies 33 meV per atom above the crystal.", "The relaxed crystal is itself among the listed phases, one built by analogy with a form of Li₅MnO₄.", "No moments survive from a start with parallel spins.", "The band gap is indirect, from the zone-boundary point k = (0, 0, 0.5) to Γ. The least direct gap lies at Γ. Here k is in the reciprocal axes of the conventional cell."]}, "run_times": {"relaxation_and_ground_state": ["The learned potential PET-MAD, first guess at the structure, which DFT may not use (10 atoms): 14 s on 4 vCPUs (AMD EPYC).", "r²SCAN single point, 2 runs (10 atoms): 10 s (90 k-points, spin-polarised) and 13 s (400 k-points) on 4 vCPUs (Intel Xeon).", "r²SCAN relaxation (10 atoms, 90 k-points, 6 steps): 10 s on 4 vCPUs (Intel Xeon).", "r²SCAN single point with band energies, 3 runs (10 atoms, 90 k-points): from 7 s (bands at 11 k-points) to 12 s (bands at 192 k-points) on 4 vCPUs (Intel Xeon), summing to 27 s.", "Together these used 4.9 vCPU-minutes."]}}